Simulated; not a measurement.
{"formula": "Ba3Sn2As4", "space_group": "P2_1/c", "property": "band gap under pressure", "method": {"name": "r²SCAN+rVV10, from cells of slightly less and more volume with the shape and atoms relaxed, at 0 K", "program": "dft", "known_error": "In our tests of r²SCAN on nine mostly stiff crystals without moments, the gap's dE/d ln V was on average 1.0 eV from the measured one and its dE/dP 7 meV per GPa, though a soft crystal's error per GPa can be many times that."}, "notes": ["The slopes leave out spin–orbit coupling, which can change them."], "caution": "Some of these results are doubtful; see the notes after them.", "structure": {"cell": {"a": 8.075, "b": 19.899, "c": 7.948, "beta": 112.35}, "sites": [["Ba", "4e", 0.2116, 0.1827, 0.0083], ["Ba", "4e", 0.2588, 0.0646, 0.5122], ["Ba", "4e", 0.2623, 0.5604, 0.5068], ["Sn", "4e", 0.2097, 0.6231, 0.0239], ["Sn", "4e", 0.3154, 0.7416, 0.8996], ["As", "4e", 0.0004, 0.5539, 0.7496], ["As", "4e", 0.0357, 0.6827, 0.2153], ["As", "4e", 0.4881, 0.1999, 0.7852], ["As", "4e", 0.4978, 0.5645, 0.246]], "relaxed_in": "r²SCAN+rVV10", "starting_structure": "a measured one from the Crystallography Open Database"}, "values": {"gap_slope_with_pressure_meV_per_GPa": -22.6, "gap_slope_with_log_volume_eV": 0.9, "least_direct_gap_slope_with_log_volume_eV": 0.96, "hydrostatic_bulk_modulus_GPa": 39.8}, "ground_state": {"method": "r²SCAN+rVV10", "program": "dft", "energy_above_hull_meV_per_atom": 0, "band_gap_eV": 0.98, "band_gap_with_spin_orbit_eV": 0.95, "magnetic_order": "none"}, "notes_on_the_results": {"notes": ["With 2% less and more volume (steps of 0.02 in ln V), and the shape and atoms relaxed, the pressure changes by +0.83 and −0.76 GPa, which is a bulk modulus of 39.8 GPa. Each 1% of volume changes a by 0.36%, b by 0.31% and c by 0.32%, and the angles too.", "The r²SCAN+rVV10 gap changes by −17 meV when squeezed and by +19 meV when stretched, so dE/d ln V is 0.90 eV and dE/dP is −22.6 meV per GPa.", "The least direct gap changes by −19 meV when squeezed and by +19 meV when stretched, so its dE/d ln V is 0.96 eV and its dE/dP is −24.2 meV per GPa.", "A slope of under 1 eV in the volume is within the method's error, so even its sign is unsure.", "The remaining notes are on the crystal's structure and ground state.", "Learned potentials relaxed some other structures of this formula and put them higher, and DFT didn't calculate them, so one may still be lower.", "At its size, the gap in r²SCAN+rVV10 is typically 20 to 40% too narrow, by our tests, and can be under half the real one."]}, "run_times": {"this_property": ["r²SCAN+rVV10 relaxation in a fixed cell, 7 runs (36 atoms, 48 k-points): from 82 s (1 step) to 3.3 min (5 steps) on 16 vCPUs (Intel Xeon), summing to 14 min.", "r²SCAN+rVV10 single point with band energies, 3 runs (36 atoms, bands at 33 k-points): from 72 s (8 k-points) to 84 s (24 k-points) on 16 vCPUs (Intel Xeon), summing to 3.9 min.", "Together these used 4.9 vCPU-hours."]}}